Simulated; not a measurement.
{"formula": "CuN4O10", "space_group": "P2_1/m", "property": "refractive index and optical absorption", "method": {"name": "r²SCAN+rVV10 by independent particles, moved to HSE06's gap, without excitons, local fields, phonons or spin–orbit coupling", "program": "dft", "known_error": "We have no test on magnets, and in our tests on 54 other crystals with direct gaps over 1.2 eV, it missed the refractive index measured below the gap by 3% on average."}, "notes": ["The onsets share the error of HSE06's gap. In our tests on nine magnetic oxides of copper, HSE06's gap was always wider than the measured one, by 1.4 eV on average.", "Coordinates of k are in the reciprocal axes of the conventional cell.", "The remaining notes are on the crystal's structure and ground state.", "r²SCAN binds monovalent Cu in oxides too weakly against divalent Cu and the metal, by about 0.1 eV for each Cu atom in our test against measurement. So it makes Cu₂O unstable against CuO and Cu, though the real one is stable.", "Without a U, the gap in r²SCAN+rVV10 of a compound with moments on an open d shell can be several times too narrow.", "r²SCAN+rVV10 can choose the wrong magnetic order, or give one to a crystal that really has none."], "caution": "Some of these results are doubtful; see the notes after them.", "values": {"refractive_index_at_long_wavelengths": 1.85, "electronic_permittivity": 3.44, "refractive_index_at_589_nm": 1.94, "refractive_index_at_589_nm_by_polarisation": {"at 47° from a": 1.82, "at 37° from c": 1.92, "along b": 2.06}, "birefringence_at_long_wavelengths": 0.168, "birefringence_at_589_nm": 0.241, "abbe_number": 12, "onset_of_direct_absorption_at_1_per_μm_eV": 3.42, "onset_above_band_gap_eV": 0.01, "onset_of_direct_absorption_at_10_per_μm_eV": 3.42, "direct_absorption_at_589_nm_per_μm": 0, "efficiency_of_an_ideal_solar_cell_0.5_μm_thick_by_direct_absorption_percent": 1.6}, "structure": {"cell": {"a": 4.627, "b": 10.982, "c": 6.886, "beta": 99.91}, "sites": [["Cu", "2a", 0, 0, 0], ["N", "2e", 0.1392, 0.25, 0.0649], ["N", "2e", 0.6593, 0.25, 0.4282], ["N", "4f", 0.4892, 0.5604, 0.2854], ["O", "2e", 0.265, 0.25, 0.9241], ["O", "2e", 0.882, 0.25, 0.5104], ["O", "4f", 0.0686, 0.1531, 0.1467], ["O", "4f", 0.2234, 0.5915, 0.2174], ["O", "4f", 0.3881, 0.5196, 0.7941], ["O", "4f", 0.3866, 0.1145, 0.5645]], "relaxed_in": "r²SCAN+rVV10", "starting_structure": "a calculated one from the Open Quantum Materials Database"}, "ground_state": {"method": "r²SCAN+rVV10", "program": "dft", "energy_above_hull_meV_per_atom": 16, "magnetic_order": "antiferromagnetic"}, "notes_on_the_results": {"notes": ["Every transition is moved up by 1.71 eV, which makes the least direct gap 3.42 eV, as in HSE06. That is also its band gap, to within 0.02 eV.", "The transition across r²SCAN+rVV10's least direct gap, at the zone-boundary point k = (0.5, 0.5, −0.5), is weak: its Kane energy 2|p|²/m is 0.24 eV, as a mean over polarisations. No transition at that point up to 3.0 eV higher has a mean Kane energy of 1 eV. But absorption is strong just above that gap, so the transition across the least direct gap doesn't describe the edge.", "Some polarisation reaches 1 per μm at 3.42 eV, and at 3.61 eV all of them do, a spread of 0.19 eV. The first polarisation lies along b and the last at 47° from a, 90° apart.", "Up to 10 eV, the mean ε₂, smoothed by 0.1 eV, has peaks of 4.7 at 4.5 eV, 3.3 at 6.4 eV and 4.8 at 7.5 eV.", "The shift exceeds the gap that it corrects, so the strength of the absorption near the edge is uncertain. Where that absorption is strong, the index is uncertain too, even at long wavelengths. In a magnet one shift for all transitions is crude, and those within an ion's own shell, which colour many such crystals, are missing. Local fields would lower the index and the absorption most for light polarised perpendicular to its layers. In our tests on four layered semiconductors, that index less the one within the layers was 0.2 to 0.6 too high, so a large birefringence may be half the real one, and a small one many times too small or of the wrong sign."]}, "run_times": {"this_property": ["HSE06 single point with band energies (30 atoms, 24 k-points, bands at 5 k-points, spin-polarised): 1.7 min on 16 vCPUs (Intel Xeon).", "r²SCAN+rVV10 single point with independent-particle optics (30 atoms, 120 k-points, 60-point k-mesh for the optics, 179 bands, k·p interpolation between the k-points, spin-polarised): 93 s on 16 vCPUs (Intel Xeon).", "r²SCAN+rVV10 single point with independent-particle optics (30 atoms, 120 k-points, 1 k-point for the optics, 41 empty bands, spin-polarised): 1.9 min on 16 vCPUs (Intel Xeon).", "Together these used 82 vCPU-minutes."]}}